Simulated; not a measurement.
{"formula": "Ag5Au", "space_group": "Cmmm", "property": "Mössbauer parameters", "of": {"nucleus": "197Au"}, "method": {"name": "r²SCAN", "program": "dft", "known_error": "Those of linear gold(I) were 11 to 38% too small, and those of square-planar gold(III) up to 1.9 mm/s off, most of all where the measured one is near zero."}, "notes": ["Spin–orbit coupling is left out, which can move the gradients at and beside Au. In our tests it moved some heavy elements' by next to nothing, and Bi's in Bi₂Se₃ by over half."], "values": {"sites": {"Au": {"isomer_shift_mm_per_s": null, "quadrupole_splitting_mm_per_s": -0.04}}}, "structure": {"cell": {"a": 4.117, "b": 12.348, "c": 4.087}, "sites": [["Ag", "2a", 0, 0, 0], ["Ag", "4i", 0, 0.3333, 0], ["Ag", "4j", 0, 0.167, 0.5], ["Au", "2c", 0.5, 0, 0.5]], "relaxed_in": "r²SCAN", "starting_structure": "a calculated one from the Alexandria database"}, "ground_state": {"method": "r²SCAN", "program": "dft", "energy_above_hull_meV_per_atom": 3, "magnetic_order": "none"}, "notes_on_the_results": {"notes": ["The parameters are for atoms at rest. Velocities are for the γ ray of 77.3 keV. The splitting has the sign of eQVzz, for the ground level's tabulated quadrupole moment Q of +547 mb (Stone, IAEA, INDC(NDS)-0833, 2021).", "At Au the isomer shift comes out as +1.50 mm/s.", "At Au, a coarser mesh of k-points changes the quadrupole splitting by 0.04 mm/s.", "So its gradient, in 10²¹ V/m², isn't given as a value: Vzz = −0.41 along b and η = 0.33.", "By Löwdin's projections in the DFT code, Au's d orbitals hold 9.81 electrons, and dxy + dx²−y² − (dxz + dyz)/2 − dz² is 0.00, with z along the axis of Vzz. These counts move charge from anions to cations, so they compare only between sites with like neighbours, and to about 0.03 electron. A positive imbalance makes Vzz more positive, but uneven p orbitals, which aren't counted, often outweigh it.", "The isomer shift is against a source in Pt, from the density at the nucleus by a straight line that is fitted to the measured shifts of 12 sites. It misses those by nearly a fifth of their range, so the shift isn't given as a value."]}, "run_times": {"this_property": ["r²SCAN single point with electric field gradients (6 atoms, 3,900 k-points): 2.3 min on 4 vCPUs (Intel Xeon).", "r²SCAN single point with electric field gradients on a coarser k-mesh as a check (6 atoms, 1,920 k-points): 24 s on 4 vCPUs (Intel Xeon).", "r²SCAN single point (6 atoms, 864 k-points): 22 s on 4 vCPUs (AMD EPYC).", "Together these used 12 vCPU-minutes."]}}